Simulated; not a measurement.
{"formula": "NH4I3", "space_group": "Pnma", "property": "relaxed structure and formation energy", "method": {"name": "r²SCAN+rVV10", "program": "dft", "known_error": "On molecular and organic crystals with hydrogen in our tests, none with a Hubbard U, it put 14 formation energies 0.1 eV per atom below their measured enthalpies, and made volumes 5% too small, on average. Its competing phases and elements may have used any of our builds. Put on one zero, their energies agreed within 0.13 meV per atom in nine of ten, but about one magnetic run in fifty ended in another state."}, "notes": ["A learned potential took the relaxation's first steps, and DFT finished it. No distortion of lower symmetry was looked for, except any that an order of spins or orbitals brings, so the crystal may be unstable against one.", "The values with spin–orbit coupling rest on a further run, with no atom moved. All the others leave it out.", "The hull is built from a list of measured and predicted phases of these elements, in the same method. Most of those were relaxed by a learned potential and then loosely by DFT, which in a few left the potential's cell as it was.", "The formation energy leaves out zero-point energy, which matters with so much hydrogen, and in our tests those of compounds rich in N–H bonds lay 0.06 to 0.19 eV per atom below their measured enthalpies.", "The cohesive energy is relative to free atoms, and not to free molecules.", "A label such as H1 counts that element's sites, in the structure's order.", "Our list of phases has no other structure of this formula, so none was compared.", "With spin–orbit coupling a gap in r²SCAN+rVV10 is usually too narrow, so it needn't be nearer the real one than the gap without."], "caution": "Some of these results are doubtful; see the notes after them.", "values": {"formation_energy_eV_per_atom": -0.387, "energy_above_hull_meV_per_atom": 0, "cohesive_energy_eV_per_atom": 2.7, "band_gap_eV": 1.97, "gap_is_direct": false, "least_direct_gap_eV": 2.04, "density_g_per_cm3": 3.97, "volume_Å3_per_atom": 20.85, "magnetic_order": "none", "formation_energy_with_spin_orbit_eV_per_atom": -0.382, "band_gap_with_spin_orbit_eV": 1.78, "least_direct_gap_with_spin_orbit_eV": 1.79, "dimensions_of_bonding": 0, "is_polar": false, "nearest_neighbours_Å": {"N–H": 1.03, "H–I": 2.6, "I–I": 2.83}, "neighbours": {"N": "4 H at 1.03 Å", "H1, H2 and H3": "1 N at 1.03 Å, facing 1 I at 2.60 to 2.69 Å (N–H···I 167 to 179°)", "I1": "2 I at 2.83 and 3.10 Å (180° apart)", "I2": "4 H (1 at 2.60, 1 at 2.62 and 2 at 2.69 Å) (bonded to other atoms) and 1 I at 3.10 Å", "I3": "1 I at 2.83 Å"}, "lowest_mixture_of_other_formulas": [{"formula": "NH4I", "space_group": "P4/nmm", "share_of_atoms": 0.75, "formation_energy_eV_per_atom": -0.499, "structure_is_from": "the Materials Project"}, {"formula": "I2", "share_of_atoms": 0.25}], "energy_above_that_mixture_meV_per_atom": -12}, "measured": ["Measured: density 3.749 g/cm³ (orthorhombic).", "Measured: density 3.75 g/cm³.", "Measured: formation enthalpy -216 kJ/mol (orthorhombic)."], "structure": {"cell": {"a": 10.712, "b": 6.556, "c": 9.499}, "sites": [["N", "4c", 0.1582, 0.25, 0.0189], ["H", "4c", 0.0693, 0.25, 0.0605], ["H", "4c", 0.2223, 0.25, 0.1], ["H", "8d", 0.1698, 0.1217, 0.9579], ["I", "4c", 0.1198, 0.25, 0.5473], ["I", "4c", 0.342, 0.25, 0.3376], ["I", "4c", 0.4172, 0.25, 0.7618]], "relaxed_in": "r²SCAN+rVV10", "before_relaxation": {"source": "a calculated one from the Materials Project", "space_group": "Pnma", "cell": {"a": 10.818, "b": 6.647, "c": 9.737}, "sites": [["N", "4c", 0.1614, 0.25, 0.0266], ["H", "4c", 0.0724, 0.25, 0.0649], ["H", "4c", 0.2233, 0.25, 0.1072], ["H", "8d", 0.174, 0.1233, 0.9672], ["I", "4c", 0.1219, 0.25, 0.5528], ["I", "4c", 0.3419, 0.25, 0.3457], ["I", "4c", 0.4199, 0.25, 0.7631]]}}, "notes_on_the_results": {"notes": ["The strongest bonds, judged by their lengths, form separate NH₄ and I₃ groups, and the shortest contact between those is H–I at 2.60 Å. Between atoms other than H it is N–I at 3.61 Å.", "The formation energy is relative to N₂ molecules, H₂ molecules and solid I₂.", "The relaxed crystal is itself among the listed phases, one from the Materials Project, and the Materials Project or the COD lists a sample in its space group.", "No moments survive from a start with parallel spins.", "The band gap is indirect, from a point near k = (0.06, 0.37, 0.28) to the zone-boundary point k = (0, 0, 0.5). The least direct gap lies at a point near k = (0.03, 0.16, 0.39). Here k is in the reciprocal axes of the conventional cell.", "In our tests on crystals of molecules, so narrow a gap in r²SCAN+rVV10 was typically 25 to 40% narrower than HSE06's, which may itself be too narrow."]}, "run_times": {"relaxation_and_ground_state": ["The learned potential PET-MAD, first guess at the structure, which DFT may not use (32 atoms): 18 s on 4 vCPUs (AMD EPYC).", "r²SCAN+rVV10 single point, 2 runs (32 atoms): 11 s (12 k-points) and 43 s (16 k-points, spin-polarised) on 4 vCPUs.", "r²SCAN+rVV10 relaxation, 2 runs (32 atoms): 90 s (16 k-points, 11 steps) and 2.5 min (60 k-points, 2 steps) on 4 vCPUs.", "r²SCAN+rVV10 single point with band energies (32 atoms, 16 k-points, bands at 55 k-points): 3 s on one H100 GPU.", "r²SCAN+rVV10 single point with band energies, 4 runs (32 atoms, 16 k-points): from 21 s (bands at 19 k-points) to 58 s (bands at 42 k-points) on 4 vCPUs, summing to 2.6 min.", "r²SCAN+rVV10+SOC single point with band energies (32 atoms, 12 k-points, bands at 16 k-points): 28 s on 16 vCPUs (AMD EPYC).", "r²SCAN+rVV10+SOC single point with band energies (32 atoms, 12 k-points, with a search for the band edges over many further k-points): 4 s on one H100 GPU.", "Together these used 39 vCPU-minutes and 8 s of an H100."]}}